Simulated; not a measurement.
{"formula": "Ag4TiS4", "space_group": "I-42m", "property": "relaxed structure and formation energy", "method": {"name": "r²SCAN", "program": "dft", "known_error": "On compounds other than oxides and halides in our tests, it missed measured formation enthalpies by 0.06 eV per atom and volumes by 1.6% on average. Its competing phases and elements may have used any of our builds. Put on one zero, their energies agreed within 0.13 meV per atom in nine of ten, but about one magnetic run in fifty ended in another state."}, "notes": ["The hull is built from a list of measured and predicted phases of these elements, in the same method. Most of those were relaxed by a learned potential and then loosely by DFT, which in a few left the potential's cell as it was.", "In our tests the cohesive energies of 22 transition metals missed by 0.4 eV per atom on average, and a compound carries its elements' errors in proportion.", "A label such as Ag1 counts that element's sites, in the structure's order.", "The formation energy is relative to fcc Ag, ω-Ti (lower in r²SCAN than its usual form) and orthorhombic S₈.", "Our list of phases has no other structure of this formula, so none was compared.", "r²SCAN puts Cu's and Ag's filled d levels too high, so such a compound's gap is typically 0.6 to 1.1 eV too narrow, and can close."], "caution": "Some of these results are doubtful; see the notes after them.", "structure": {"cell": {"a": 6.045, "c": 10.713}, "sites": [["Ag", "4c", 0, 0.5, 0], ["Ag", "4e", 0, 0, 0.2984], ["Ti", "2a", 0, 0, 0], ["S", "8i", 0.2179, 0.2179, 0.1268]], "relaxed_in": "r²SCAN", "before_relaxation": {"source": "a calculated one, made by putting other elements into a structure from the Materials Project or the Crystallography Open Database and relaxing it with the learned potential PET-OMat", "space_group": "I-42m", "cell": {"a": 6.024, "c": 11.175}, "sites": [["Ag", "4c", 0, 0.5, 0], ["Ag", "4e", 0, 0, 0.2774], ["Ti", "2a", 0, 0, 0], ["S", "8i", 0.2227, 0.2227, 0.122]]}}, "values": {"formation_energy_eV_per_atom": -0.575, "energy_above_hull_meV_per_atom": 7, "cohesive_energy_eV_per_atom": 3.68, "band_gap_eV": 1.42, "gap_is_direct": false, "least_direct_gap_eV": 1.77, "density_g_per_cm3": 5.15, "volume_Å3_per_atom": 21.75, "magnetic_order": "none", "dimensions_of_bonding": 3, "is_polar": false, "nearest_neighbours_Å": {"Ti–S": 2.31, "Ag–S": 2.54}, "neighbours": {"Ag1": "4 S at 2.55 Å and 2 Ti at 3.02 Å [AgS₄ tetrahedron, angles 96 to 118°]", "Ag2": "4 S (2 at 2.54 and 2 at 2.62 Å) and 1 Ti at 3.20 Å [AgS₄, with angles of 91, 103 and 143°]", "Ti": "4 S at 2.31 Å and 6 Ag (4 at 3.02 and 2 at 3.20 Å) [TiS₄ tetrahedron]", "S": "1 Ti at 2.31 Å and 4 Ag (1 at 2.54, 2 at 2.55 and 1 at 2.62 Å)"}, "shortest_distances_of_other_pairs_Å": {"Ag–Ag": 3.71}, "lowest_mixture_of_other_formulas": [{"formula": "Ag2S", "space_group": "Cmcm", "share_of_atoms": 0.667, "formation_energy_eV_per_atom": -0.125, "structure_is_from": "the Materials Project"}, {"formula": "TiS2", "space_group": "P-3m1", "share_of_atoms": 0.333, "formation_energy_eV_per_atom": -1.498, "structure_is_from": "the Materials Project"}], "energy_above_that_mixture_meV_per_atom": 7}, "notes_on_the_results": {"notes": ["DFT reaches this structure both by itself and after a learned potential has taken the relaxation's first steps. Its relaxation looked for no distortion of lower symmetry, except any that an order of spins or orbitals brings. A separate calculation of its harmonic phonons, in the same method, gave an imaginary mode. That may mean that the crystal would distort at 0 K. These values are for the structure as given.", "Through its 4 S, Ag1 shares edges with 2 Ti, and corners with 12 Ag (Ag–S–Ag 94 to 117°). Through its 4 S, Ag2 shares an edge with 1 Ti, and corners with 12 Ag (Ag–S–Ag 94 to 117°) and 2 Ti. Through its 4 S, Ti shares edges with 6 Ag, and corners with 4 Ag.", "No moments survive from a start with parallel spins.", "The band gap is indirect, from the zone-boundary point k = (0.5, 0.5, 0) to the zone-boundary point k = (0, 0, 1). The least direct gap lies at the zone-boundary point k = (0.5, 0.5, 0). Here k is in the reciprocal axes of the conventional cell."]}, "run_times": {"relaxation_and_ground_state": ["The learned potential PET-MAD, first guess at the structure, which DFT may not use (9 atoms): 10 s on 4 vCPUs (AMD EPYC).", "r²SCAN single point, 3 runs (9 atoms): from 13 s to 16 s (both of those: 75 k-points, spin-polarised) on 4 vCPUs (AMD EPYC), summing to 43 s.", "r²SCAN relaxation, 2 runs (9 atoms): 13 s (32 k-points, 5 steps) and 20 s (75 k-points, 10 steps) on 4 vCPUs (AMD EPYC).", "r²SCAN single point with band energies, 3 runs (9 atoms, 75 k-points): from 10 s (bands at 20 k-points) to 16 s (bands at 50 k-points) on 4 vCPUs (AMD EPYC), summing to 39 s.", "Together these used 8.3 vCPU-minutes."]}}